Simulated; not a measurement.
{"formula": "Y3IrAl3GeSi", "space_group": "P-6", "property": "relaxed structure and formation energy", "method": {"name": "r²SCAN", "program": "dft", "known_error": "On alloys and other crystals with few anions or none in our tests, it missed measured formation enthalpies by 0.05 eV per atom and volumes by 1.5% on average. Its competing phases and elements may have used one too. Put on one zero, their energies agreed within 0.13 meV per atom in nine of ten, but about one magnetic run in fifty ended in another state."}, "notes": ["A learned potential took the relaxation's first steps, and DFT finished it. No distortion of lower symmetry was looked for, except any that an order of spins or orbitals brings, so the crystal may be unstable against one.", "The values with spin–orbit coupling rest on a further run, with no atom moved. All the others leave it out.", "The hull is built from a list of measured and predicted phases of these elements, in the same method. Most of those were relaxed by a learned potential and then loosely by DFT, which in a few left the potential's cell as it was.", "In our tests the cohesive energies of 22 transition metals missed by 0.4 eV per atom on average, and a compound carries its elements' errors in proportion.", "The states at the Fermi level are averaged over about 0.1 eV.", "Our list of phases has no other structure of this formula, so none was compared."], "values": {"formation_energy_eV_per_atom": -0.958, "energy_above_hull_meV_per_atom": 0, "cohesive_energy_eV_per_atom": 5.27, "band_gap_eV": 0.0, "states_at_fermi_level_per_eV_per_atom": 0.24, "unenhanced_sommerfeld_coefficient_mJ_per_K2_per_mol_of_atoms": 0.57, "density_g_per_cm3": 6.06, "volume_Å3_per_atom": 19.51, "magnetic_order": "none", "formation_energy_with_spin_orbit_eV_per_atom": -0.956, "band_gap_with_spin_orbit_eV": 0.0, "states_at_fermi_level_with_spin_orbit_per_eV_per_atom": 0.25, "dimensions_of_bonding": 3, "is_polar": false, "nearest_neighbours_Å": {"Ir–Al": 2.64, "Al–Si": 2.73, "Al–Ge": 2.76, "Y–Ir": 2.88}, "neighbours": {"Y": "1 Ir at 2.88 Å, 2 Si at 2.96 Å, 2 Ge at 2.97 Å, 6 Al (4 at 3.25 and 2 at 3.29 Å) and 4 Y (2 at 3.60 and 2 at 3.62 Å)", "Ir": "6 Al at 2.64 Å and 3 Y at 2.88 Å", "Al": "2 Ir at 2.64 Å, 1 Si at 2.73 Å, 2 Al at 2.75 Å, 1 Ge at 2.76 Å and 6 Y (4 at 3.25 and 2 at 3.29 Å)", "Ge": "3 Al at 2.76 Å and 6 Y at 2.97 Å", "Si": "3 Al at 2.73 Å and 6 Y at 2.96 Å"}, "lowest_mixture_of_other_formulas": [{"formula": "Y3IrAl3Ge2", "space_group": "P-62m", "share_of_atoms": 0.5, "formation_energy_eV_per_atom": -0.984, "structure_is_from": "OQMD"}, {"formula": "Y3IrAl3Si2", "space_group": "P-62m", "share_of_atoms": 0.5, "formation_energy_eV_per_atom": -0.932, "structure_is_from": "OQMD"}], "energy_above_that_mixture_meV_per_atom": 0}, "structure": {"cell": {"a": 6.93, "c": 4.221}, "sites": [["Y", "3j", 0.416, 0.0013, 0], ["Ir", "1a", 0, 0, 0], ["Al", "3k", 0.2307, 0.2267, 0.5], ["Ge", "1d", "1/3", "2/3", 0.5], ["Si", "1f", "2/3", "1/3", 0.5]], "relaxed_in": "r²SCAN", "before_relaxation": {"source": "a calculated one from the Open Quantum Materials Database", "space_group": "P-6", "cell": {"a": 6.957, "c": 4.224}, "sites": [["Y", "3j", 0.4162, 0.0019, 0], ["Ir", "1a", 0, 0, 0], ["Al", "3k", 0.2323, 0.2285, 0.5], ["Ge", "1d", "1/3", "2/3", 0.5], ["Si", "1f", "2/3", "1/3", 0.5]]}}, "notes_on_the_results": {"notes": ["The formation energy is relative to hcp Y (ferromagnetic in r²SCAN, unlike the real metal; the moments lower it by about 40 meV per atom), fcc Ir, fcc Al, diamond Ge and diamond Si.", "No lower state came from starting with parallel spins."]}, "run_times": {"relaxation_and_ground_state": ["The learned potential PET-MAD, first guess at the structure, which DFT may not use (9 atoms): 15 s on 4 vCPUs (AMD EPYC).", "r²SCAN single point, 5 runs (9 atoms): from 15 s (225 k-points, light settings) to 31 s (588 k-points) on 4 vCPUs (AMD EPYC), summing to 2.1 min.", "r²SCAN relaxation, 2 runs (9 atoms): 13 s (243 k-points, 5 steps) and 15 s (588 k-points, 4 steps) on 16 vCPUs (AMD EPYC).", "r²SCAN single point with band energies (9 atoms, 360 k-points, bands at 174 k-points): 14 s on 16 vCPUs (AMD EPYC).", "r²SCAN single point with density of states (9 atoms, 175 k-points, 1,400-point k-mesh for the density of states): 15 s on 16 vCPUs (AMD EPYC).", "r²SCAN+SOC single point with density of states (9 atoms, 175 k-points, 1,400-point k-mesh for the density of states): 26 s on 16 vCPUs (AMD EPYC).", "Together these used 31 vCPU-minutes."]}}